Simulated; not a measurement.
{"formula": "Hf2ON2", "space_group": "C2/m", "property": "effective masses", "method": {"name": "r²SCAN without spin–orbit coupling or phonons, as the bare bands' conductivity masses, averaged over each edge's carriers at 300 K", "program": "The DFT code and BoltzTraP2 26.3.1", "known_error": "In our tests against HSE06 with spin–orbit coupling, r²SCAN's mean masses were 8% off for the electrons of 12 semiconductors and 13% off for the holes of nine, which were mostly too light."}, "notes": ["A carrier's mass is the harmonic mean over directions.", "The distance to the next band is the least at one k-point, among the states within 0.1 eV of the edge.", "Coordinates of k are in the reciprocal axes of the conventional cell.", "The remaining notes are on the crystal's structure and ground state.", "The gap in r²SCAN is typically 20 to 30% too narrow, by our tests."], "values": {"electron_mass_mₑ": 1.8, "electron_masses_by_direction_mₑ": {"along b": 1.2, "along a": 1.3, "normal to the ab plane": 6.7}, "electron_density_of_states_mass_mₑ": 2.4, "effective_density_of_conduction_states_at_300_K_per_cm3": 9.1e+19, "conduction_bottom_at": "zone-boundary point k = (1, 0, 0)", "distance_to_the_next_conduction_band_eV": 0.6, "hole_mass_mₑ": 1.1, "hole_masses_by_direction_mₑ": {"at 27° from the normal to the ab plane": 0.79, "along b": 1.0, "along [10−1]": 2.0}, "hole_density_of_states_mass_mₑ": 1.8, "effective_density_of_valence_states_at_300_K_per_cm3": 5.9e+19, "valence_top_at": "near k = (0, 0, 0.2)", "distance_to_the_next_valence_band_eV": 0.16}, "structure": {"cell": {"a": 13.641, "b": 3.25, "c": 8.151, "beta": 100.35}, "sites": [["Hf", "4i", 0.13, 0, 0.4746], ["Hf", "4i", 0.1951, 0, 0.1313], ["Hf", "4i", 0.4689, 0, 0.1918], ["O", "2a", 0, 0, 0], ["O", "4i", 0.2889, 0, 0.3828], ["N", "4i", 0.0366, 0, 0.6568], ["N", "4i", 0.328, 0, 0.0362], ["N", "4i", 0.3741, 0, 0.7147]], "relaxed_in": "r²SCAN", "starting_structure": "a calculated one from the Materials Project"}, "ground_state": {"method": "r²SCAN", "program": "dft", "energy_above_hull_meV_per_atom": 70, "magnetic_order": "none"}, "notes_on_the_results": {"notes": ["The remaining notes are on the crystal's structure and ground state.", "The crystal lies 70 meV per atom above another structure of this formula, one from the Materials Project in space group P1."]}, "run_times": {"this_property": ["r²SCAN single point with band energies, 5 runs (15 atoms, 60 k-points): from 10 s (bands at 104 k-points) to 19 s (bands at 289 k-points) on 16 vCPUs (AMD EPYC), summing to 73 s.", "r²SCAN single point with band energies (15 atoms, 60 k-points, bands at 1 k-point): 11 s on 4 vCPUs (AMD EPYC).", "BoltzTraP2, band interpolation and Boltzmann transport (15 atoms, 5 bands, 617 irreducible k-points): 9 s on 4 vCPUs (Intel Xeon).", "Together these used 21 vCPU-minutes."]}}